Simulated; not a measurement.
{"series": "Loss of F from AsFₙ as a radical, in the gas", "what_changes": "the number of ligands, n", "about": "These values are gathered from the members' own records, and the series may have further members that aren't given here. A pair of members is compared in the methods that have both. The methods disagree on it if two put it in opposite orders, each by more than any stated margin, and it's otherwise too close to tell if one is within that margin. Signs are counted likewise. A percentage is null where the mean size is within the margin. Agreement between methods doesn't show that they're right.", "quantities": [{"quantity": "the reaction's enthalpy at 298 K, in kJ/mol", "methods_and_checks": ["Single points, in Gaussian bases, on PBE0-D3(BJ) structures, with shared vibrational and spin–orbit terms. CCSD(T) is in a triple-zeta basis, with MP2's correction to quadruple zeta. A member may never have been made. The check that follows covers only the members that are marked as within it. On 36 measured main-group bond enthalpies (nearly all to H, halogens or alkyls, and none of them to Ga or In), ωB97M-V is off by a mean of 10 kJ/mol (3.1%), and passes the marks that were set beforehand."], "members": [{"member": "AsF3", "note": "It's within the check.", "ωB97M-V": 482.9, "PBE0-D3(BJ)": 471.8, "r²SCAN-D4": 484.2, "ωB97M(2)": 486.0, "CCSD(T)": 480.1}, {"member": "AsF2", "note": "It's within the check.", "ωB97M-V": 445.9, "PBE0-D3(BJ)": 437.2, "r²SCAN-D4": 448.4, "ωB97M(2)": 445.0, "CCSD(T)": 434.1}, {"member": "AsF", "note": "It's within the check.", "ωB97M-V": 411.3, "PBE0-D3(BJ)": 405.1, "r²SCAN-D4": 417.4, "ωB97M(2)": 406.6, "CCSD(T)": 391.5}], "agreement": {"margin": 4.0, "all methods": {"on_each_member's_sign": {"agree": 3, "disagree": 0}, "on_each_pair's_order": {"agree": 3, "disagree": 0}}, "PBE0-D3(BJ) against ωB97M-V": {"on_each_member's_sign": {"agree": 3, "disagree": 0}, "on_each_pair's_order": {"agree": 3, "disagree": 0}, "mean_difference": -8.67, "mean_absolute_difference_as_percent_of_the_mean_size": 1.9, "mean_absolute_difference_in_changes_between_members_as_percent_of_their_mean_size": 6.8}, "r²SCAN-D4 against ωB97M-V": {"on_each_member's_sign": {"agree": 3, "disagree": 0}, "on_each_pair's_order": {"agree": 3, "disagree": 0}, "mean_difference": 3.3, "mean_absolute_difference_as_percent_of_the_mean_size": 0.7, "mean_absolute_difference_in_changes_between_members_as_percent_of_their_mean_size": 6.7}, "ωB97M(2) against ωB97M-V": {"on_each_member's_sign": {"agree": 3, "disagree": 0}, "on_each_pair's_order": {"agree": 3, "disagree": 0}, "mean_difference": -0.833, "mean_absolute_difference_as_percent_of_the_mean_size": 0.6, "mean_absolute_difference_in_changes_between_members_as_percent_of_their_mean_size": 10.9}, "CCSD(T) against ωB97M-V": {"on_each_member's_sign": {"agree": 3, "disagree": 0}, "on_each_pair's_order": {"agree": 3, "disagree": 0}, "mean_difference": -11.5, "mean_absolute_difference_as_percent_of_the_mean_size": 2.6, "mean_absolute_difference_in_changes_between_members_as_percent_of_their_mean_size": 23.7}}}, {"quantity": "the length of the bond that breaks, in Å", "methods_and_checks": ["Relaxed in PBE0-D3(BJ), in the DFT code. On 33 measured gas-phase bond lengths, PBE0-D3(BJ) is off by a mean of 0.009 Å (0.5%), and passes the marks that were set beforehand."], "members": [{"member": "AsF3", "PBE0-D3(BJ)": 1.715}, {"member": "AsF2", "PBE0-D3(BJ)": 1.729}, {"member": "AsF", "PBE0-D3(BJ)": 1.74}]}]}